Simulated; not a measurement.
{"formula": "Sr2AlRuO6", "space_group": "Fm-3m", "property": "Mössbauer parameters", "of": {"nucleus": "99Ru"}, "method": {"name": "r²SCAN", "program": "dft", "known_error": "In our tests its isomer shifts missed 11 measured ones by 0.06 mm/s on average, of a range of 1.9."}, "notes": ["The parameters are for atoms at rest. Velocities are for the γ ray of 89.4 keV. The coupling is eQVzz, for the excited level's tabulated quadrupole moment Q of +231 mb (Stone, IAEA, INDC(NDS)-0833, 2021).", "The hyperfine field rests on the calculated magnetic order, leaves out its orbital and dipolar parts, which can be as large, and isn't given as a value. In our tests on two oxides, with parallel spins, it was 0.9 and 2.9 times the measured one.", "The isomer shift is against Ru metal, from the density at the nucleus by a straight line that is fitted to the measured shifts of 11 sites. Four of those are complex ions, which we calculated in salts of our own choice. We haven't compared this nucleus's calculated couplings with measured ones.", "The gradients are those of the magnetic state, whose order, uneven filling of the orbitals or slight distortion can give a site a gradient or an asymmetry that the structure's symmetry forbids.", "The gradient at Ru depends on how its open d shell is filled, which spin–orbit coupling, left out here, can change. In our tests on four salts of Fe with nearly degenerate d orbitals, the splittings were mostly 1.6 to 3 times too large.", "The remaining notes are on the crystal's structure and ground state.", "r²SCAN can choose the wrong magnetic order, or give one to a crystal that really has none."], "caution": "The crystal's structure or ground state is in some doubt; see the notes after the results.", "values": {"sites": {"Ru": {"isomer_shift_mm_per_s": 0.04, "quadrupole_coupling_mm_per_s": -0.01, "Vzz_1e21_V_per_m2": -0.179, "asymmetry": 0, "Vzz_axis": "along ⟨100⟩ (towards a neighbouring O)", "contact_hyperfine_field_T": null}}}, "structure": {"cell": {"a": 7.695}, "sites": [["Sr", "8c", 0.25, 0.25, 0.25], ["Al", "4a", 0, 0, 0], ["Ru", "4b", 0.5, 0.5, 0.5], ["O", "24e", 0.2471, 0, 0]], "relaxed_in": "r²SCAN", "starting_structure": "a calculated one from the Alexandria database"}, "ground_state": {"method": "r²SCAN", "program": "dft", "energy_above_hull_meV_per_atom": 0, "magnetic_order": "antiferromagnetic"}, "notes_on_the_results": {"notes": ["At Ru the calculation gives a contact hyperfine field of size 47.6 T.", "By Löwdin's projections, Ru's d orbitals hold 5.98 electrons, and dxy + dx²−y² − (dxz + dyz)/2 − dz² is −0.01, with z along the axis of Vzz. These counts move charge from anions to cations, so they compare only between sites with like neighbours, and to about 0.03 electron. A positive imbalance makes Vzz more positive, but uneven p orbitals, which aren't counted, often outweigh it.", "The structure's symmetry would allow no gradient at Ru, but the magnetic order, or a distortion too slight to be shown, breaks that symmetry.", "The remaining notes are on the crystal's structure and ground state.", "Without a U, the gap in r²SCAN of a compound with moments on an open d shell can be several times too narrow.", "The ground state leaves out spin–orbit coupling, which is strong on Ru, and can change or remove the moments, and with them the order and any gap."]}, "run_times": {"this_property": ["r²SCAN single point with electric field gradients (20 atoms, 245 k-points, spin-polarised): 10 s on 16 vCPUs (AMD EPYC).", "r²SCAN single point (20 atoms, 245 k-points, spin-polarised): 11 s on 16 vCPUs (AMD EPYC).", "Together these used 5.6 vCPU-minutes."]}}